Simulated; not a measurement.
{"formula": "Rb2Pt(OH)6", "space_group": "R-3", "property": "electric field gradients and quadrupole couplings", "method": {"name": "r²SCAN", "program": "dft", "known_error": "In our tests on 74 crystals, 83 quadrupole couplings of various elements lay typically 10% from the measured ones, and within 25% four times in five, though small ones can be far off."}, "notes": ["The gradients are for atoms at rest. Vzz is the tensor's principal value of largest size. A coupling is the size of eQVzz/h, for the isotope's tabulated quadrupole moment Q (Stone, IAEA, INDC(NDS)-0833, 2021).", "Spin–orbit coupling is left out, which can move the gradients at and beside Pt. In our tests it moved some heavy elements' by next to nothing, and Bi's in Bi₂Se₃ by over half.", "Our tests had no ²H. Where water or a CH₃, NH₃ or NH₄ group turns, a measured coupling is an average, and can be far smaller.", "The remaining notes are on the crystal's structure and ground state.", "In our tests on compounds of Rh, Ir, Pd, Pt or Au with oxygen or a halogen, the gap in r²SCAN was typically 30 to 50% narrower than HSE06's, which may itself be too wide."], "values": {"sites": {"Rb": {"Vzz_1e21_V_per_m2": -2.31, "asymmetry": 0.0, "Vzz_axis": "along c", "isotope": "87Rb", "quadrupole_coupling_size_MHz": 7.45, "highest_NQR_line_MHz": 3.72}, "Pt": {"Vzz_1e21_V_per_m2": null}, "O": {"Vzz_1e21_V_per_m2": -14.3, "asymmetry": 0.66, "isotope": "17O", "quadrupole_coupling_size_MHz": 8.87, "highest_NQR_line_MHz": 2.48}, "H": {"Vzz_1e21_V_per_m2": 3.88, "asymmetry": 0.07, "isotope": "2H", "quadrupole_coupling_size_MHz": 0.268, "highest_NQR_line_MHz": 0.206}}}, "structure": {"cell": {"a": 6.64, "c": 12.974}, "sites": [["Rb", "6c", 0, 0, 0.29], ["Pt", "3a", 0, 0, 0], ["O", "18f", 0.0554, 0.4729, 0.7585], ["H", "18f", 0.0292, 0.5825, 0.7978]], "relaxed_in": "r²SCAN", "starting_structure": "a guess, made by putting other elements into another crystal's structure, and relaxing or resizing it with learned potentials"}, "ground_state": {"method": "r²SCAN", "program": "dft", "energy_above_hull_meV_per_atom": 0, "magnetic_order": "none"}, "notes_on_the_results": {"notes": ["In 10²¹ V/m², Vzz comes out as −1.75 (asymmetry 0.00) at Pt. That isn't given as a value, since it's what is left of large parts that cancel, on which our codes have disagreed."]}, "run_times": {"this_property": ["r²SCAN single point with electric field gradients (15 atoms, 7×7×7 k-mesh): 5 s on 16 vCPUs (AMD EPYC)."]}}